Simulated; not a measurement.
{"formula": "NbC", "space_group": "Fm-3m", "property": "the elastic constants, and the bulk, shear and Young's moduli", "method": {"name": "small strains, starting from the crystal as relaxed in vdW-DF-cx", "program": "VASP 6.6.1", "run_in": "vdW-DF-cx", "as_run": ["VASP strained the relaxed crystal, in vdW-DF-cx."], "in_general": "The cell is strained slightly along each independent direction, its atoms are relaxed, and the elastic constants are read from the stresses, in the ground state's own method and magnetic order. The moduli are Hill's means for a dense polycrystal at 0 K. They say how a perfect crystal gives at first, and nothing of when it yields or breaks. Our DFT code, VASP or ABINIT gives the forces and stresses, and our own scripts fit the constants to them. Outside our DFT code they also relax the atoms, and they correct VASP's stress for its cutoff."}, "notes": ["VASP strained the relaxed crystal, in vdW-DF-cx."], "structure": {"cell": {"a": 4.461}, "sites": [["Nb", "4a", 0, 0, 0], ["C", "4b", 0.5, 0.5, 0.5]], "relaxed_in": "vdW-DF-cx", "starting_structure": "a measured one from the Crystallography Open Database"}, "values": {"bulk_modulus_in_GPa": 316, "shear_modulus_in_GPa": 214, "Young's_modulus_in_GPa": 524}, "notes_on_the_results": {"notes": ["Elastic constants in GPa (atoms relaxed under strains of about 2%): C₁₁ = 710, C₁₂ = 120, C₄₄ = 172.", "A polycrystal, by Hill's mean: bulk modulus 316 GPa, shear modulus 214 GPa, Young's modulus 524 GPa, Poisson's ratio 0.22."]}, "run_times": {"this_calculation": ["The learned potential PET-OMat, finite-difference Hessian to precondition DFT's relaxation, 2 runs (2 atoms): 1 s each on 4 vCPUs (AMD EPYC).", "VASP, vdW-DF-cx relaxation in a fixed cell for the elastic constants, 2 runs (2 atoms, 26×26×26 k-mesh, 1 step): 97 s to 1.7 min each on 16 vCPUs (AMD EPYC).", "Together these used 53 vCPU-minutes."]}}